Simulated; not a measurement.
{"molecule": "SiMe3(NCO)", "what": "The cross section and rate for the ionisation of (isocyanato)trimethylsilane by electrons, with its polarisability, in the gas", "formula": "C4H9NOSi", "ligands": {"Me": "methyl", "NCO": "isocyanato"}, "about": "Each species is calculated as one molecule in vacuum, in its lowest form found. Molecules are chosen to fill series, and some have never been made.", "series": ["The ions of MMe3(NCO), in the gas", "The ions of Si(NCO)X3, in the gas", "The ions of SiMe3X, in the gas", "The ions of SiMeₙ(NCO), in the gas", "The ions of SiMe₄₋ₙ(NCO)ₙ, in the gas"], "method": {"structure": "The lowest form found of the neutral, a singlet, from starts that the learned potential OrbMol-v2 proposed. It was relaxed in ωB97X-D3(BJ), in PySCF.", "cross_section": "The binary-encounter-Bethe (BEB) model of Kim and Rudd (Phys. Rev. A 50, 3954), a formula with no fitted constant, on the binding and kinetic energies of Hartree–Fock orbitals from PySCF 2.15.1. Those are in def2-TZVP. The level with the largest share (99%) of the orbital that ωB97X-D3(BJ)'s ion lacks is moved to ωB97M-V's vertical ionisation energy, as is any that lies above that, and the others keep Hartree–Fock's energies, which are often too deep. The rates depend strongly on those levels, so they're rougher than the peak. It's the total over all the ions that a collision gives, but leaves out excitation followed by autoionisation. Orbitals of like energies are listed together. Atoms beyond Ne have that basis uncontracted, and SBKJC core potentials, after Huo and Kim (Chem. Phys. Lett. 319, 576). Ionisation from those cores is left out.", "on_G₀W₀'s_levels": "The same sum, on ωB97X-D3(BJ)'s orbitals in that basis, with their binding energies from PySCF's G₀W₀ (density-fitted, by analytic continuation), and with no level moved. Each estimates a band of the photoelectron spectrum, without spin–orbit coupling, though beyond about 20 eV a real band often breaks up into satellites. Levels that DFT puts deeper than 40 eV only keep DFT's energies, and are marked so. A level's make-up is Löwdin's, in the free atoms' orbitals.", "dipole_and_polarisability": "ωB97M-V without its VV10 term, in PySCF, with all electrons in x2c-TZVPPall and diffuse functions. The polarisability is the electronic part alone, from the dipole in small static fields."}, "checks_against_measurements": ["On 13 measured peak cross sections of main-group molecules (etchants, CO2 and halides of Si, Ga, Ge and Sn), BEB on Hartree–Fock's levels is off by a mean of 1.54 Å² (20.6%), and it misses the limits that were set beforehand (20% in values, 50% in their differences, and 85% of those with the right sign). Its mean signed error is -9.8%, and its largest is 3.71 Å². Its differences between related molecules are 38% off, and 10 of the 11 that are clearly not zero have the right sign. On those 13, BEB on G₀W₀'s levels is off by 22.7%, and misses the limits too. On 7 more (alcohols, oxides of nitrogen and C2H2), which are too few to judge, the two are off by 12.5% and 20.6%, or 16.1% and 19.5% with a rough value for SiMe4.", "The rates, and the cross sections away from the peak, aren't checked.", "On 240 measured photoelectron bands up to 20 eV, of 50 small closed-shell molecules with no metal (matched in order), G₀W₀ is off by a mean of 0.24 eV (1.6%) and at most 1.0 eV, which passes the limit of 3% that was set beforehand. On 58 measured first bands of closed shells, many with heavy atoms, G₀W₀ is off by a mean of 0.15 eV (1.3%) and at most 0.5 eV, which passes the limit of 3% that was set beforehand. Radicals' aren't checked.", "On 16 measured polarisabilities (of hydrides, halides, three metallocenes and OsO4), ωB97M-V is off by a mean of 0.31 Å³ (3.6%), which passes the limit of 6% that was set beforehand, as do its trends. It had no case like this one, so this counts as unchecked."], "vertical_ionisation_energy_eV": {"ωB97M-V": 10.31, "PBE0-D3(BJ)": 9.98, "r²SCAN-D4": 9.73, "B2GP-PLYP-D3(BJ)": 10.48, "CCSD(T)": 10.47}, "Hartree–Fock_orbitals_[binding_eV,kinetic_eV,electrons]": [[11.4, 42.1, 4, "moved to the ionisation energy"], [12.8, 37.3, 4], [14.8, 28.0, 4], [15.0, 26.5, 4], [15.6, 24.6, 4], [16.2, 23.7, 2], [17.3, 44.8, 4], [19.3, 67.5, 2], [21.7, 45.0, 2], [25.4, 33.0, 4], [26.7, 28.6, 2], [33.8, 59.1, 2], [39.3, 74.6, 2], [306.3, 435.9, 8], [423.6, 601.7, 2], [560.3, 794.4, 2]], "BEB_cross_section_Å²": {"12 eV": 0.354, "15 eV": 1.28, "20 eV": 4.55, "30 eV": 9.73, "50 eV": 14.3, "70 eV": 15.4, "100 eV": 15.2, "200 eV": 12.3, "500 eV": 7.26, "1000 eV": 4.42}, "its_peak": {"eV": 78, "Å²": 15.5}, "BEB_rate_coefficient_for_Maxwellian_electrons_m³_per_s": {"kT = 2 eV": {"value": 2.3e-16, "with_the_methods'_highest_and_lowest_ionisation_energies": [2.1e-16, 3e-16]}, "kT = 3 eV": {"value": 2.1e-15, "with_the_methods'_highest_and_lowest_ionisation_energies": [2e-15, 2.5e-15]}, "kT = 5 eV": {"value": 1.6e-14, "with_the_methods'_highest_and_lowest_ionisation_energies": [1.6e-14, 1.8e-14]}, "kT = 10 eV": {"value": 9.5e-14, "with_the_methods'_highest_and_lowest_ionisation_energies": [9.4e-14, 9.9e-14]}}, "on_G₀W₀'s_levels": {"G₀W₀_levels_[binding_eV,kinetic_eV,electrons,make-up]": [[10.7, 46.8, 4, "37% N 2p, 29% C 2p"], [11.9, 36.3, 4, "44% C 2p"], [13.9, 27.4, 2, "59% C 2p, 39% H 1s"], [13.9, 31.5, 2, "53% C 2p, 25% H 1s"], [14.2, 27.2, 4, "58% C 2p, 36% H 1s"], [14.7, 25.2, 4, "58% C 2p, 32% H 1s"], [15.2, 24.3, 2, "57% C 2p, 21% H 1s"], [15.7, 43.7, 4, "38% C 2p, 35% O 2p"], [17.0, 69.8, 2, "66% O 2p, 21% O 2s"], [19.3, 42.8, 2, "46% N 2p"], [22.4, 33.9, 4, "52% C 2s, 37% H 1s"], [23.5, 28.8, 2, "46% C 2s, 30% H 1s"], [28.7, 60.5, 2, "46% N 2s, 27% C 2p"], [32.9, 75.8, 2, "55% O 2s"], [280.1, 435.4, 8, "99% C 1s", "DFT's"], [392.2, 601.2, 2, "99% N 1s", "DFT's"], [523.7, 793.8, 2, "100% O 1s", "DFT's"]], "BEB_cross_section_Å²": {"12 eV": 0.25, "15 eV": 1.53, "20 eV": 5.39, "30 eV": 11.1, "50 eV": 15.9, "70 eV": 17.1, "100 eV": 16.7, "200 eV": 13.4, "500 eV": 7.87, "1000 eV": 4.78}, "its_peak": {"eV": 76, "Å²": 17.1}, "BEB_rate_coefficient_for_Maxwellian_electrons_m³_per_s": {"kT = 2 eV": 2.4e-16, "kT = 3 eV": 2.4e-15, "kT = 5 eV": 1.9e-14, "kT = 10 eV": 1.1e-13}, "agreement": "Its first level, at 10.65 eV, is 3% above ωB97M-V's vertical ionisation energy without its spin–orbit shift. Its peak is 10% above that on Hartree–Fock's levels, and its rate at kT = 3 eV is 13% above theirs."}, "in_ωB97M-V": {"dipole_moment_D": 3.19, "mean_polarisability_Å³": 12.6}, "atoms_in_ωB97X-D3(BJ)_Å": "Si 0.000 0.000 0.000; C 0.584 -0.143 1.763; H 0.035 -0.942 2.289; H 1.657 -0.384 1.805; H 0.422 0.798 2.311; C 0.327 -1.567 -0.949; H -0.230 -2.411 -0.509; H 1.399 -1.821 -0.933; H 0.016 -1.464 -2.000; C -1.799 0.473 -0.078; H -2.425 -0.305 0.389; H -2.131 0.596 -1.121; H -1.983 1.421 0.453; O 2.058 3.233 -1.397; C 1.486 2.261 -1.070; N 0.914 1.264 -0.760", "run_times": ["ωB97X-D3(BJ) relaxations of a neutral species, with its vibrations, and its single points in four functionals and with spin–orbit coupling, and its ions at that structure, its Hartree–Fock orbitals and its dipole in small fields, in PySCF (16 atoms): 484 s on 8 vCPUs (AMD EPYC).", "ωB97X-D3(BJ) single points of a neutral and its cation, with the neutral's Hartree–Fock orbitals and G0W0 levels, in PySCF (16 atoms): 122 s on 4 vCPUs (Intel Xeon)."]}